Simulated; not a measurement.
{"formula": "K3Hg2CdF9", "space_group": "P-3m1", "property": "relaxed structure and formation energy", "method": {"name": "r²SCAN", "program": "dft", "known_error": "On oxides and halides in our tests, it missed measured formation enthalpies by 0.07 eV per atom and volumes by 1% on average. Its competing phases and elements may have used any of our builds. Put on one zero, their energies agreed within 0.13 meV per atom in nine of ten, but about one magnetic run in fifty ended in another state."}, "notes": ["A learned potential took the relaxation's first steps, and DFT finished it. No distortion of lower symmetry was looked for, except any that an order of spins or orbitals brings, so the crystal may be unstable against one.", "The values with spin–orbit coupling rest on a further run, with no atom moved. All the others leave it out.", "The hull is built from a list of measured and predicted phases of these elements, in the same method. Most of those were relaxed by a learned potential and then loosely by DFT, which in a few left the potential's cell as it was.", "A label such as K1 counts that element's sites, in the structure's order.", "The formation energy is relative to bcc K, solid Hg, hcp Cd and F₂ molecules.", "Our list of phases has no other structure of this formula, so none was compared.", "The gap of a halide in r²SCAN is typically 25 to 35% too narrow, by our tests.", "With spin–orbit coupling a gap in r²SCAN is usually too narrow, so it needn't be nearer the real one than the gap without."], "structure": {"cell": {"a": 6.338, "c": 7.735}, "sites": [["K", "1a", 0, 0, 0], ["K", "2d", "1/3", "2/3", 0.2908], ["Hg", "2d", "1/3", "2/3", 0.8226], ["Cd", "1b", 0, 0, 0.5], ["F", "3e", 0.5, 0, 0], ["F", "6i", 0.1576, 0.8424, 0.674]], "relaxed_in": "r²SCAN", "before_relaxation": {"source": "a calculated one from the Alexandria database", "space_group": "P-3m1", "cell": {"a": 6.452, "c": 7.87}, "sites": [["K", "1a", 0, 0, 0], ["K", "2d", "1/3", "2/3", 0.2974], ["Hg", "2d", "1/3", "2/3", 0.8236], ["Cd", "1b", 0, 0, 0.5], ["F", "3e", 0.5, 0, 0], ["F", "6i", 0.159, 0.841, 0.6713]]}}, "values": {"formation_energy_eV_per_atom": -2.306, "energy_above_hull_meV_per_atom": 47, "cohesive_energy_eV_per_atom": 3.14, "band_gap_eV": 1.84, "gap_is_direct": false, "least_direct_gap_eV": 2.21, "density_g_per_cm3": 4.95, "volume_Å3_per_atom": 17.94, "magnetic_order": "none", "formation_energy_with_spin_orbit_eV_per_atom": -2.298, "band_gap_with_spin_orbit_eV": 1.74, "least_direct_gap_with_spin_orbit_eV": 2.1, "dimensions_of_bonding": 3, "is_polar": false, "nearest_neighbours_Å": {"Cd–F": 2.19, "Hg–F": 2.25, "K–F": 2.9}, "neighbours": {"K1": "12 F (6 at 3.06 and 6 at 3.17 Å) [KF₁₂ cuboctahedron]", "K2": "9 F (3 at 2.90 and 6 at 3.18 Å) [3 more F at 3.54 Å]", "Hg": "6 F (3 at 2.25 and 3 at 2.29 Å) [HgF₆ octahedron, angles 88 to 96°]", "Cd": "6 F at 2.19 Å [CdF₆ octahedron, angles 86 to 94°]", "F1": "2 Hg at 2.29 Å (180° apart) and 4 K (2 at 2.90 and 2 at 3.17 Å)", "F2": "1 Cd at 2.19 Å, 1 Hg at 2.25 Å (Cd–F–Hg 173°) and 3 K (1 at 3.06 and 2 at 3.18 Å)"}, "shortest_distances_of_other_pairs_Å": {"K–Hg": 3.62, "K–Cd": 3.87}, "lowest_mixture_of_other_formulas": [{"formula": "KHgF3", "space_group": "Pmma", "share_of_atoms": 0.667, "formation_energy_eV_per_atom": -2.177, "structure_is_from": "Alexandria"}, {"formula": "KCdF3", "space_group": "Pnma", "share_of_atoms": 0.333, "formation_energy_eV_per_atom": -2.707, "structure_is_from": "the Materials Project"}], "energy_above_that_mixture_meV_per_atom": 47}, "notes_on_the_results": {"notes": ["Through its 6 F, Hg shares corners with 3 Hg (Hg–F–Hg 180°) and 3 Cd. Through its 6 F, Cd shares corners with 6 Hg. That count leaves out K.", "No moments survive from a start with parallel spins.", "The band gap is indirect, from A to Γ. The least direct gap lies at a point near k = (0.06, 0, 0.14). Here k is in the reciprocal axes of the conventional cell."]}, "run_times": {"relaxation_and_ground_state": ["The learned potential PET-MAD, first guess at the structure, which DFT may not use (15 atoms): 11 s on 4 vCPUs (AMD EPYC).", "r²SCAN single point, 3 runs (15 atoms): from 10 s (3×3×3 k-mesh) to 23 s (144 k-points) on 4 vCPUs (Intel Xeon), summing to 49 s.", "r²SCAN relaxation (15 atoms, 36 k-points, 6 steps): 13 s on 4 vCPUs (Intel Xeon).", "r²SCAN single point with band energies (15 atoms, 36 k-points, bands at 54 k-points): 8 s on 16 vCPUs (Intel Xeon).", "r²SCAN single point with band energies, 5 runs (15 atoms, 36 k-points): from 9 s (bands at 9 k-points) to 23 s (bands at 49 k-points) on 4 vCPUs (Intel Xeon), summing to 68 s.", "r²SCAN+SOC single point with band energies, 2 runs (15 atoms, 3×3×3 k-mesh): 12 s (with a search for the band edges over many further k-points) and 13 s (bands at 10 k-points) on 16 vCPUs (Intel Xeon).", "Together these used 18 vCPU-minutes."]}}